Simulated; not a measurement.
{"formula": "La6Ti2O5S8", "space_group": "P2_1/m", "property": "infrared spectrum", "method": {"name": "r²SCAN, from the harmonic vibrations at Γ and the Born charges", "program": "dft", "known_error": "In our tests of r²SCAN on 200 measured infrared and Raman lines of 41 crystals, half of the frequencies were within 1.6% and nine in ten within 7%, soft ones worst, but no intensity was compared with a measurement."}, "notes": ["By symmetry, the optical modes are 42Ag + 21Bg, seen in Raman spectra alone; and 20Au + 40Bu, seen in infrared spectra alone.", "Only a few kinds of bond are examined in naming a mode's motion, so it may also stretch others.", "The lines are at their harmonic, transverse frequencies, and a negative one is imaginary. Stability away from Γ wasn't calculated. Intensities are areas, averaged over directions and for a mole of the formula as it's written. A relative one has the largest as 100, and is null where symmetry forbids the line. Brackets give the direction of the field that is absorbed. Only the main shares of the kinetic energy are given.", "The remaining notes are on the crystal's structure and ground state.", "The gap in r²SCAN is typically 20 to 30% too narrow, by our tests."], "caution": "Some of these results are doubtful; see the notes after them.", "values": {"infrared_active_lines": 60, "strongest_line_cm-1": null, "as_calculated_for_the_unstable_structure": {"strongest_line_cm-1": null, "its_intensity_km_per_mol": null, "total_intensity_km_per_mol": 22933, "highest_polar_longitudinal_frequency_cm-1": 720, "lines": [{"frequency_cm-1": -292, "symmetry": "Au (∥ b)", "relative_intensity": 100, "raman_active": false, "kinetic_energy": "Ti 65%, O 32%", "motion": "stretches Ti–O"}, {"frequency_cm-1": -291, "symmetry": "Bg", "relative_intensity": null, "raman_active": true, "kinetic_energy": "Ti 66%, O 31%", "motion": "stretches Ti–O"}, {"frequency_cm-1": -138, "symmetry": "Au (∥ b)", "relative_intensity": 51, "raman_active": false, "kinetic_energy": "Ti 85%", "motion": "stretches Ti–O"}, {"frequency_cm-1": -138, "symmetry": "Bg", "relative_intensity": null, "raman_active": true, "kinetic_energy": "Ti 86%", "motion": "stretches Ti–O"}, {"frequency_cm-1": 40, "symmetry": "Bu (⊥ b)", "relative_intensity": 0, "raman_active": false, "kinetic_energy": "La 79%, S 16%"}, {"frequency_cm-1": 49, "symmetry": "Ag", "relative_intensity": null, "raman_active": true, "kinetic_energy": "La 74%"}, {"frequency_cm-1": 50, "symmetry": "Bg", "relative_intensity": null, "raman_active": true, "kinetic_energy": "La 73%"}, {"frequency_cm-1": 53, "symmetry": "Bu (⊥ b)", "relative_intensity": 0, "raman_active": false, "kinetic_energy": "La 82%"}, {"frequency_cm-1": 55, "symmetry": "Ag", "relative_intensity": null, "raman_active": true, "kinetic_energy": "La 81%"}, {"frequency_cm-1": 64, "symmetry": "Bu (⊥ b)", "relative_intensity": 0, "raman_active": false, "kinetic_energy": "La 82%"}, {"frequency_cm-1": 65, "symmetry": "Ag", "relative_intensity": null, "raman_active": true, "kinetic_energy": "La 82%"}, {"frequency_cm-1": 65, "symmetry": "Au (∥ b)", "relative_intensity": 0, "raman_active": false, "kinetic_energy": "La 84%"}, {"frequency_cm-1": 71, "symmetry": "Au (∥ b)", "relative_intensity": 0, "raman_active": false, "kinetic_energy": "La 81%, S 16%"}, {"frequency_cm-1": 71, "symmetry": "Ag", "relative_intensity": null, "raman_active": true, "kinetic_energy": "La 69%"}, {"frequency_cm-1": 76, "symmetry": "Bu (⊥ b)", "relative_intensity": 4, "raman_active": false, "kinetic_energy": "La 71%"}, {"frequency_cm-1": 78, "symmetry": "Bg", "relative_intensity": null, "raman_active": true, "kinetic_energy": "La 86%"}, {"frequency_cm-1": 78, "symmetry": "Ag", "relative_intensity": null, "raman_active": true, "kinetic_energy": "La 86%"}, {"frequency_cm-1": 79, "symmetry": "Bg", "relative_intensity": null, "raman_active": true, "kinetic_energy": "La 88%"}, {"frequency_cm-1": 85, "symmetry": "Bu (⊥ b)", "relative_intensity": 2, "raman_active": false, "kinetic_energy": "La 46%, O 18%, S 18%"}, {"frequency_cm-1": 86, "symmetry": "Au (∥ b)", "relative_intensity": 0, "raman_active": false, "kinetic_energy": "La 90%"}, {"frequency_cm-1": 88, "symmetry": "Bg", "relative_intensity": null, "raman_active": true, "kinetic_energy": "La 93%"}, {"frequency_cm-1": 88, "symmetry": "Au (∥ b)", "relative_intensity": 0, "raman_active": false, "kinetic_energy": "La 91%"}, {"frequency_cm-1": 89, "symmetry": "Ag", "relative_intensity": null, "raman_active": true, "kinetic_energy": "La 75%"}, {"frequency_cm-1": 93, "symmetry": "Bg", "relative_intensity": null, "raman_active": true, "kinetic_energy": "La 96%"}, {"frequency_cm-1": 94, "symmetry": "Ag", "relative_intensity": null, "raman_active": true, "kinetic_energy": "La 47%, O 18%, Ti 18%"}, {"frequency_cm-1": 95, "symmetry": "Bu (⊥ b)", "relative_intensity": 1, "raman_active": false, "kinetic_energy": "La 87%"}, {"frequency_cm-1": 98, "symmetry": "Bu (⊥ b)", "relative_intensity": 4, "raman_active": false, "kinetic_energy": "La 80%"}, {"frequency_cm-1": 99, "symmetry": "Bg", "relative_intensity": null, "raman_active": true, "kinetic_energy": "La 89%"}, {"frequency_cm-1": 99, "symmetry": "Ag", "relative_intensity": null, "raman_active": true, "kinetic_energy": "La 81%"}, {"frequency_cm-1": 104, "symmetry": "Au (∥ b)", "relative_intensity": 1, "raman_active": false, "kinetic_energy": "La 92%"}, {"frequency_cm-1": 105, "symmetry": "Ag", "relative_intensity": null, "raman_active": true, "kinetic_energy": "La 76%"}, {"frequency_cm-1": 107, "symmetry": "Ag", "relative_intensity": null, "raman_active": true, "kinetic_energy": "La 63%"}, {"frequency_cm-1": 108, "symmetry": "Bu (⊥ b)", "relative_intensity": 2, "raman_active": false, "kinetic_energy": "La 63%"}, {"frequency_cm-1": 120, "symmetry": "Bu (⊥ b)", "relative_intensity": 5, "raman_active": false, "kinetic_energy": "La 75%"}, {"frequency_cm-1": 123, "symmetry": "Bu (⊥ b)", "relative_intensity": 3, "raman_active": false, "kinetic_energy": "La 80%"}, {"frequency_cm-1": 123, "symmetry": "Ag", "relative_intensity": null, "raman_active": true, "kinetic_energy": "La 78%, S 16%"}, {"frequency_cm-1": 133, "symmetry": "Ag", "relative_intensity": null, "raman_active": true, "kinetic_energy": "La 89%"}, {"frequency_cm-1": 137, "symmetry": "Bu (⊥ b)", "relative_intensity": 2, "raman_active": false, "kinetic_energy": "La 75%"}, {"frequency_cm-1": 140, "symmetry": "Bu (⊥ b)", "relative_intensity": 6, "raman_active": false, "kinetic_energy": "O 42%, La 26%, Ti 19%"}, {"frequency_cm-1": 140, "symmetry": "Ag", "relative_intensity": null, "raman_active": true, "kinetic_energy": "La 45%, O 25%, S 16%"}, {"frequency_cm-1": 143, "symmetry": "Au (∥ b)", "relative_intensity": 6, "raman_active": false, "kinetic_energy": "S 81%"}, {"frequency_cm-1": 145, "symmetry": "Bg", "relative_intensity": null, "raman_active": true, "kinetic_energy": "S 81%"}, {"frequency_cm-1": 151, "symmetry": "Ag", "relative_intensity": null, "raman_active": true, "kinetic_energy": "La 60%, O 18%, S 16%"}, {"frequency_cm-1": 160, "symmetry": "Bu (⊥ b)", "relative_intensity": 15, "raman_active": false, "kinetic_energy": "S 54%, La 35%"}, {"frequency_cm-1": 167, "symmetry": "Ag", "relative_intensity": null, "raman_active": true, "kinetic_energy": "La 40%, S 38%"}, {"frequency_cm-1": 171, "symmetry": "Bu (⊥ b)", "relative_intensity": 12, "raman_active": false, "kinetic_energy": "S 80%, La 17%"}, {"frequency_cm-1": 173, "symmetry": "Bu (⊥ b)", "relative_intensity": 0, "raman_active": false, "kinetic_energy": "S 44%, O 30%"}, {"frequency_cm-1": 175, "symmetry": "Au (∥ b)", "relative_intensity": 20, "raman_active": false, "kinetic_energy": "S 84%, La 15%"}, {"frequency_cm-1": 176, "symmetry": "Ag", "relative_intensity": null, "raman_active": true, "kinetic_energy": "S 74%"}, {"frequency_cm-1": 179, "symmetry": "Ag", "relative_intensity": null, "raman_active": true, "kinetic_energy": "S 59%, La 19%, O 16%"}, {"frequency_cm-1": 184, "symmetry": "Au (∥ b)", "relative_intensity": 0, "raman_active": false, "kinetic_energy": "S 90%"}, {"frequency_cm-1": 185, "symmetry": "Bg", "relative_intensity": null, "raman_active": true, "kinetic_energy": "S 93%"}, {"frequency_cm-1": 186, "symmetry": "Bu (⊥ b)", "relative_intensity": 12, "raman_active": false, "kinetic_energy": "S 81%, La 16%"}, {"frequency_cm-1": 188, "symmetry": "Au (∥ b)", "relative_intensity": 16, "raman_active": false, "kinetic_energy": "S 81%"}, {"frequency_cm-1": 190, "symmetry": "Ag", "relative_intensity": null, "raman_active": true, "kinetic_energy": "S 72%"}, {"frequency_cm-1": 190, "symmetry": "Au (∥ b)", "relative_intensity": 8, "raman_active": false, "kinetic_energy": "S 88%"}, {"frequency_cm-1": 190, "symmetry": "Bu (⊥ b)", "relative_intensity": 23, "raman_active": false, "kinetic_energy": "S 84%"}, {"frequency_cm-1": 194, "symmetry": "Au (∥ b)", "relative_intensity": 0, "raman_active": false, "kinetic_energy": "S 91%"}, {"frequency_cm-1": 195, "symmetry": "Bg", "relative_intensity": null, "raman_active": true, "kinetic_energy": "S 77%"}, {"frequency_cm-1": 198, "symmetry": "Bu (⊥ b)", "relative_intensity": 20, "raman_active": false, "kinetic_energy": "S 55%, La 22%"}, {"frequency_cm-1": 199, "symmetry": "Bg", "relative_intensity": null, "raman_active": true, "kinetic_energy": "S 81%"}, {"frequency_cm-1": 200, "symmetry": "Bg", "relative_intensity": null, "raman_active": true, "kinetic_energy": "S 91%"}, {"frequency_cm-1": 202, "symmetry": "Bu (⊥ b)", "relative_intensity": 14, "raman_active": false, "kinetic_energy": "S 83%"}, {"frequency_cm-1": 202, "symmetry": "Bg", "relative_intensity": null, "raman_active": true, "kinetic_energy": "S 95%"}, {"frequency_cm-1": 206, "symmetry": "Ag", "relative_intensity": null, "raman_active": true, "kinetic_energy": "S 81%"}, {"frequency_cm-1": 206, "symmetry": "Au (∥ b)", "relative_intensity": 27, "raman_active": false, "kinetic_energy": "S 59%, O 20%"}, {"frequency_cm-1": 208, "symmetry": "Bg", "relative_intensity": null, "raman_active": true, "kinetic_energy": "S 73%, O 16%"}, {"frequency_cm-1": 209, "symmetry": "Ag", "relative_intensity": null, "raman_active": true, "kinetic_energy": "S 77%"}, {"frequency_cm-1": 218, "symmetry": "Ag", "relative_intensity": null, "raman_active": true, "kinetic_energy": "S 71%"}, {"frequency_cm-1": 219, "symmetry": "Bu (⊥ b)", "relative_intensity": 13, "raman_active": false, "kinetic_energy": "S 82%"}, {"frequency_cm-1": 224, "symmetry": "Ag", "relative_intensity": null, "raman_active": true, "kinetic_energy": "S 67%"}, {"frequency_cm-1": 226, "symmetry": "Bu (⊥ b)", "relative_intensity": 0, "raman_active": false, "kinetic_energy": "S 77%"}, {"frequency_cm-1": 227, "symmetry": "Ag", "relative_intensity": null, "raman_active": true, "kinetic_energy": "S 82%"}, {"frequency_cm-1": 230, "symmetry": "Bu (⊥ b)", "relative_intensity": 15, "raman_active": false, "kinetic_energy": "S 69%, O 17%"}, {"frequency_cm-1": 232, "symmetry": "Ag", "relative_intensity": null, "raman_active": true, "kinetic_energy": "S 81%"}, {"frequency_cm-1": 236, "symmetry": "Au (∥ b)", "relative_intensity": 0, "raman_active": false, "kinetic_energy": "S 86%"}, {"frequency_cm-1": 236, "symmetry": "Bg", "relative_intensity": null, "raman_active": true, "kinetic_energy": "S 87%"}, {"frequency_cm-1": 237, "symmetry": "Bu (⊥ b)", "relative_intensity": 0, "raman_active": false, "kinetic_energy": "S 84%"}, {"frequency_cm-1": 241, "symmetry": "Au (∥ b)", "relative_intensity": 9, "raman_active": false, "kinetic_energy": "O 50%, S 40%"}, {"frequency_cm-1": 241, "symmetry": "Bg", "relative_intensity": null, "raman_active": true, "kinetic_energy": "O 49%, S 41%"}, {"frequency_cm-1": 243, "symmetry": "Ag", "relative_intensity": null, "raman_active": true, "kinetic_energy": "S 90%"}, {"frequency_cm-1": 244, "symmetry": "Bu (⊥ b)", "relative_intensity": 4, "raman_active": false, "kinetic_energy": "S 70%, O 17%"}, {"frequency_cm-1": 251, "symmetry": "Ag", "relative_intensity": null, "raman_active": true, "kinetic_energy": "S 70%"}, {"frequency_cm-1": 257, "symmetry": "Bu (⊥ b)", "relative_intensity": 3, "raman_active": false, "kinetic_energy": "S 75%"}, {"frequency_cm-1": 259, "symmetry": "Ag", "relative_intensity": null, "raman_active": true, "kinetic_energy": "S 84%"}, {"frequency_cm-1": 271, "symmetry": "Bu (⊥ b)", "relative_intensity": 9, "raman_active": false, "kinetic_energy": "S 69%, O 20%"}, {"frequency_cm-1": 271, "symmetry": "Ag", "relative_intensity": null, "raman_active": true, "kinetic_energy": "S 83%"}, {"frequency_cm-1": 277, "symmetry": "Bu (⊥ b)", "relative_intensity": 2, "raman_active": false, "kinetic_energy": "S 47%, O 35%"}, {"frequency_cm-1": 281, "symmetry": "Ag", "relative_intensity": null, "raman_active": true, "kinetic_energy": "S 59%, O 30%"}, {"frequency_cm-1": 284, "symmetry": "Ag", "relative_intensity": null, "raman_active": true, "kinetic_energy": "S 66%, O 21%"}, {"frequency_cm-1": 285, "symmetry": "Bu (⊥ b)", "relative_intensity": 2, "raman_active": false, "kinetic_energy": "S 50%, O 38%"}, {"frequency_cm-1": 288, "symmetry": "Ag", "relative_intensity": null, "raman_active": true, "kinetic_energy": "S 61%, O 31%"}, {"frequency_cm-1": 295, "symmetry": "Au (∥ b)", "relative_intensity": 0, "raman_active": false, "kinetic_energy": "O 64%, S 25%"}, {"frequency_cm-1": 295, "symmetry": "Bg", "relative_intensity": null, "raman_active": true, "kinetic_energy": "O 64%, S 25%"}, {"frequency_cm-1": 300, "symmetry": "Bu (⊥ b)", "relative_intensity": 0, "raman_active": false, "kinetic_energy": "S 80%"}, {"frequency_cm-1": 313, "symmetry": "Bu (⊥ b)", "relative_intensity": 0, "raman_active": false, "kinetic_energy": "S 50%, O 44%"}, {"frequency_cm-1": 313, "symmetry": "Ag", "relative_intensity": null, "raman_active": true, "kinetic_energy": "S 48%, O 45%"}, {"frequency_cm-1": 328, "symmetry": "Bu (⊥ b)", "relative_intensity": 0, "raman_active": false, "kinetic_energy": "O 69%, S 20%"}, {"frequency_cm-1": 329, "symmetry": "Ag", "relative_intensity": null, "raman_active": true, "kinetic_energy": "O 66%, S 25%"}, {"frequency_cm-1": 330, "symmetry": "Bg", "relative_intensity": null, "raman_active": true, "kinetic_energy": "O 97%"}, {"frequency_cm-1": 330, "symmetry": "Au (∥ b)", "relative_intensity": 2, "raman_active": false, "kinetic_energy": "O 96%"}, {"frequency_cm-1": 355, "symmetry": "Bu (⊥ b)", "relative_intensity": 0, "raman_active": false, "kinetic_energy": "O 49%, S 46%"}, {"frequency_cm-1": 356, "symmetry": "Ag", "relative_intensity": null, "raman_active": true, "kinetic_energy": "O 48%, S 47%"}, {"frequency_cm-1": 379, "symmetry": "Bu (⊥ b)", "relative_intensity": 12, "raman_active": false, "kinetic_energy": "O 46%, Ti 26%, S 25%"}, {"frequency_cm-1": 382, "symmetry": "Ag", "relative_intensity": null, "raman_active": true, "kinetic_energy": "O 46%, S 31%, Ti 20%"}, {"frequency_cm-1": 383, "symmetry": "Bu (⊥ b)", "relative_intensity": 8, "raman_active": false, "kinetic_energy": "S 46%, O 27%, Ti 24%"}, {"frequency_cm-1": 387, "symmetry": "Ag", "relative_intensity": null, "raman_active": true, "kinetic_energy": "O 42%, S 31%, Ti 24%"}, {"frequency_cm-1": 399, "symmetry": "Au (∥ b)", "relative_intensity": 2, "raman_active": false, "kinetic_energy": "O 95%"}, {"frequency_cm-1": 399, "symmetry": "Bg", "relative_intensity": null, "raman_active": true, "kinetic_energy": "O 95%"}, {"frequency_cm-1": 412, "symmetry": "Bu (⊥ b)", "relative_intensity": 9, "raman_active": false, "kinetic_energy": "O 65%, Ti 21%"}, {"frequency_cm-1": 419, "symmetry": "Ag", "relative_intensity": null, "raman_active": true, "kinetic_energy": "O 52%, Ti 31%"}, {"frequency_cm-1": 429, "symmetry": "Ag", "relative_intensity": null, "raman_active": true, "kinetic_energy": "O 60%, Ti 25%"}, {"frequency_cm-1": 429, "symmetry": "Bu (⊥ b)", "relative_intensity": 6, "raman_active": false, "kinetic_energy": "O 59%, Ti 23%, S 15%"}, {"frequency_cm-1": 470, "symmetry": "Au (∥ b)", "relative_intensity": 3, "raman_active": false, "kinetic_energy": "O 98%", "motion": "stretches Ti–O"}, {"frequency_cm-1": 470, "symmetry": "Bg", "relative_intensity": null, "raman_active": true, "kinetic_energy": "O 98%", "motion": "stretches Ti–O"}, {"frequency_cm-1": 483, "symmetry": "Bu (⊥ b)", "relative_intensity": 15, "raman_active": false, "kinetic_energy": "O 54%, Ti 41%"}, {"frequency_cm-1": 492, "symmetry": "Ag", "relative_intensity": null, "raman_active": true, "kinetic_energy": "O 58%, Ti 37%"}, {"frequency_cm-1": 599, "symmetry": "Bu (⊥ b)", "relative_intensity": 81, "raman_active": false, "kinetic_energy": "O 81%, Ti 16%", "motion": "stretches Ti–O"}, {"frequency_cm-1": 601, "symmetry": "Ag", "relative_intensity": null, "raman_active": true, "kinetic_energy": "O 81%, Ti 16%", "motion": "stretches Ti–O"}, {"frequency_cm-1": 625, "symmetry": "Bu (⊥ b)", "relative_intensity": 31, "raman_active": false, "kinetic_energy": "O 75%, Ti 23%", "motion": "stretches Ti–O"}, {"frequency_cm-1": 651, "symmetry": "Ag", "relative_intensity": null, "raman_active": true, "kinetic_energy": "O 74%, Ti 24%", "motion": "stretches Ti–O"}, {"frequency_cm-1": 708, "symmetry": "Bu (⊥ b)", "relative_intensity": 14, "raman_active": false, "kinetic_energy": "O 91%", "motion": "stretches Ti–O"}, {"frequency_cm-1": 719, "symmetry": "Ag", "relative_intensity": null, "raman_active": true, "kinetic_energy": "O 89%", "motion": "stretches Ti–O"}]}}, "structure": {"cell": {"a": 12.765, "b": 4.011, "c": 16.493, "beta": 97.1}, "sites": [["La", "2e", 0, 0.25, 0.1198], ["La", "2e", 0.0679, 0.25, 0.3828], ["La", "2e", 0.3958, 0.25, 0.3735], ["La", "2e", 0.6146, 0.25, 0.1026], ["La", "2e", 0.6804, 0.25, 0.8516], ["La", "2e", 0.7297, 0.25, 0.3975], ["Ti", "2e", 0.156, 0.25, 0.732], ["Ti", "2e", 0.442, 0.25, 0.7268], ["O", "2e", 0.2886, 0.25, 0.6927], ["O", "2e", 0.4541, 0.25, 0.8387], ["O", "2e", 0.5666, 0.25, 0.2817], ["O", "2e", 0.5836, 0.25, 0.7136], ["O", "2e", 0.8475, 0.25, 0.283], ["S", "2e", 0.0878, 0.25, 0.5681], ["S", "2e", 0.1969, 0.25, 0.8725], ["S", "2e", 0.2252, 0.25, 0.2312], ["S", "2e", 0.392, 0.25, 0.0348], ["S", "2e", 0.4308, 0.25, 0.5618], ["S", "2e", 0.7642, 0.25, 0.5761], ["S", "2e", 0.8872, 0.25, 0.9541], ["S", "2e", 0.9723, 0.25, 0.7452]], "relaxed_in": "r²SCAN", "starting_structure": "a calculated one from the Materials Project"}, "ground_state": {"method": "r²SCAN", "program": "dft", "energy_above_hull_meV_per_atom": 3, "magnetic_order": "none"}, "notes_on_the_results": {"notes": ["The mode at 292i cm⁻¹ would give the strongest line if its frequency were real. The second strongest line, at 599 cm⁻¹, is 81% as strong as the strongest, so a small error could make them change places. No line or strength counts as a value, since the structure is unstable.", "The Born charges, as means over directions and each element's atoms, are 4.19 for La, 5.88 for Ti, −3.16 for O and −2.64 for S. A line's dipole needn't follow from the mean Born charges, since their principal values run from 3.07 to 4.67 for La, from 4.54 to 6.98 for Ti, from −6.40 to −1.56 for O and from −3.26 to −1.95 for S.", "An imaginary frequency means that in r²SCAN the crystal would distort along that vibration. Moving the atoms along the vibration at 292i cm⁻¹ would lower the space group to P2_1."]}, "run_times": {"this_property": ["r²SCAN DFPT Γ-point phonons, permittivity and Born charges with their ground state (42 atoms, 24 k-points, further k-points of its own for the field's response): 5.0 min on 16 vCPUs (AMD EPYC)."]}}